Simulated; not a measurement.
{"formula": "FeSe", "space_group": "Cmme", "property": "the elastic constants, and the bulk, shear and Young's moduli, in a hybrid", "method": {"name": "small strains in a hybrid, starting from the crystal as relaxed in r²SCANh", "program": "dft", "run_in": "r²SCANh", "as_run": ["The DFT code strained the relaxed crystal in r²SCANh. Its stresses aren't corrected for its coarse k-mesh, since we make no such correction for a magnetic insulator."], "by_quantity": ["bulk modulus: r²SCANh, Hill's mean", "elastic constant C₁₁, elastic constant C₁₂, elastic constant C₁₃, elastic constant C₃₃, elastic constant C₄₄, elastic constant C₆₆: r²SCANh; in the listed cell's axes, as a mean over any domains of the calculated Cmme structure"], "in_general": "The crystal is strained slightly along each independent direction, in the hybrid that relaxed it and its own magnetic order. Each cell's atoms are relaxed on a coarse k-mesh, and r²SCAN's change of stress on a fine one corrects for that, except in a magnetic or correlated insulator, or where a strain nearly closes r²SCAN's gap. The moduli are Hill's means at 0 K. The DFT code relaxes the crystal and each strained cell's atoms, and gives the stresses. Our own scripts combine them and fit the constants."}, "notes": ["The DFT code strained the relaxed crystal in r²SCANh. Its stresses aren't corrected for its coarse k-mesh, since we make no such correction for a magnetic insulator."], "caution": "Some of these results are doubtful; see the notes after them.", "structure": {"cell": {"a": 5.432, "b": 5.803, "c": 5.798}, "sites": [["Fe", "4a", 0.25, 0, 0], ["Se", "4g", 0, 0.25, 0.2479]], "relaxed_in": "r²SCANh", "starting_structure": "a measured one from the Crystallography Open Database"}, "values": {"bulk_modulus_in_GPa": 19, "shear_modulus_in_GPa": 14, "Young's_modulus_in_GPa": 34}, "notes_on_the_results": {"notes": ["Elastic constants in GPa (atoms relaxed under strains of about 1%, x along a and y in the plane of a and b): C₁₁ = 86.8, C₁₂ = 12.1, C₁₃ = 7.1, C₂₂ = 81.3, C₂₃ = 6.7, C₃₃ = 13.9, C₄₄ = 6.9, C₅₅ = 7.5, C₆₆ = 20.9.", "A polycrystal, by Hill's mean: bulk modulus 19.4 GPa, shear modulus 14.0 GPa, Young's modulus 33.8 GPa, Poisson's ratio 0.21. The crystal is so anisotropic that the mean is only a rough guide, since Reuss's and Voigt's bounds put the bulk modulus between 12.9 and 26.0 GPa and the shear modulus between 10.4 and 17.5 GPa."]}, "run_times": {"this_calculation": ["r²SCANh relaxation in a fixed cell for the elastic constants, 7 runs (8 atoms, 48 k-points, spin-polarised): from 19 s (1 step) to 44 s (3 steps) on 16 vCPUs, summing to 3.4 min."]}}